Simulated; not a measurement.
{"formula": "Ba4Sb2SiSe11", "space_group": "Cmc2_1", "property": "surface energy and band edges", "of": {"face": "(1 1 1)", "terminations": ["Se, with SbSe at 0.25 Å beneath it as cut", "2 Ba, with 4 Se at 0.25 Å beneath it as cut"]}, "method": {"name": "r²SCAN+rVV10 on a slab", "program": "dft"}, "notes": ["The cut breaks 10.0 Ba–Se (3.31 to 3.67 Å), 1.2 Sb–Se (3.10 Å) and 0.6 Se–Se (2.38 Å) bonds per nm², for the two new faces together.", "The slab's two sides differ, so its energy and stress are their means, and any pair of numbers is in the order of the terminations.", "The slab is bare and stoichiometric. A learned potential (PET-OMat) chose its cut and starting positions, from which r²SCAN+rVV10 relaxed it, with its middle held.", "The values leave out spin–orbit coupling.", "The remaining notes are on the crystal's structure and ground state.", "The gap in r²SCAN+rVV10 is typically 20 to 30% too narrow, by our tests."], "caution": "Some of these results are doubtful; see the notes after them.", "structure": {"cell": {"a": 9.426, "b": 25.614, "c": 8.781}, "sites": [["Ba", "8b", 0.2456, 0.0384, 0], ["Ba", "8b", 0.247, 0.2904, 0.2633], ["Sb", "4a", 0, 0.1489, 0.3315], ["Sb", "4a", 0, 0.3551, 0.8311], ["Si", "4a", 0, 0.4206, 0.1725], ["Se", "4a", 0, 0.0299, 0.2838], ["Se", "4a", 0, 0.0538, 0.6553], ["Se", "4a", 0, 0.1162, 0.8557], ["Se", "4a", 0, 0.2335, 0.4911], ["Se", "4a", 0, 0.268, 0.9726], ["Se", "4a", 0, 0.3753, 0.3922], ["Se", "4a", 0, 0.4941, 0.7445], ["Se", "8b", 0.191, 0.4003, 0.0245], ["Se", "8b", 0.2179, 0.164, 0.1578]], "relaxed_in": "r²SCAN+rVV10", "starting_structure": "a calculated one from the Materials Project", "slab": {"atoms": 108, "thickness_A": 18.7, "surface_cell": {"a": 12.88, "b": 13.65, "gamma": 104.6}}}, "values": {"mean_surface_energy_J_per_m2": null, "ionisation_energy_eV": null, "electron_affinity_eV": null}, "ground_state": {"method": "r²SCAN+rVV10", "program": "dft", "energy_above_hull_meV_per_atom": 0, "magnetic_order": "none"}, "notes_on_the_results": {"notes": ["More than 3.5 Å below the face, neighbouring atoms move 0.6 Å against each other as the slab relaxes, so it may no longer be a piece of this crystal. So its figures are unreliable, and none is given as a value."], "on_the_method": {"known_error": "None applies, since it gives no value."}}, "run_times": {"this_property": ["The learned potential PET-OMat, first guess at the structure, which DFT may not use (36 atoms): 10 s on 4 vCPUs (AMD EPYC).", "The learned potential PET-OMat, screening and relaxations of candidate slabs, 4 runs: from 1.7 min (at most 128 atoms, 1 face) to 11 min (at most 128 atoms, 13 faces) on 16 vCPUs, summing to 21 min.", "r²SCAN+rVV10 single point, 15 runs: from 17 s (36 atoms, 4 k-points, cell with vacuum) to 9.7 min (108 atoms, 20 k-points, cell with vacuum) on 16 vCPUs (AMD EPYC), summing to 28 min.", "r²SCAN+rVV10 relaxation in a fixed cell, 6 runs (4 k-points, cell with vacuum): from 41 s (36 atoms, 7 steps) to 4.2 min (108 atoms, 9 steps) on 16 vCPUs, summing to 14 min.", "r²SCAN+rVV10 single point with band energies, 5 runs: from 19 s (36 atoms, 15 k-points, bands at 1 k-point) to 8.3 min (108 atoms, 6 k-points, bands at 14 k-points, cell with vacuum) on 16 vCPUs (AMD EPYC), summing to 19 min.", "HSE06 single point with band energies (36 atoms, 9 k-points, bands at 4 k-points): 4.0 min on 32 vCPUs (Intel Xeon).", "HSE06 single point (36 atoms, 4 k-points, cell with vacuum): 2.0 min on 16 vCPUs (AMD EPYC).", "Together these used 25 vCPU-hours.", "These runs were for 4 cuts of its faces together."]}}